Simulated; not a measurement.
{"formula": "Sr5P8", "space_group": "C2/m", "property": "point defect", "of": {"defect": "P vacancy", "site": ["P", "4i", 0.4481, 0, 0.3393]}, "method": {"name": "HSE06 supercell at one k-point, with the atoms held where r²SCAN+rVV10 left them after a search in PBEsol, and corrected for its size", "program": "VASP 6.6.1, with our DFT code for the band gap and the permittivities, and pydefect 0.10.1 for the correction"}, "notes": ["Charges from +3 to −1 were calculated, in a supercell of 52 atoms whose images lie 11.4 Å apart. There, at one mean-value k-point, away from Γ, VASP relaxed 21 defect structures with PBEsol, and then, with r²SCAN+rVV10, the best at each charge that the defect held. A relaxation stops, often at its first step in the second functional, once it is predicted to gain under 4 meV more in the first or 8 meV in the second, and that gain is counted. One that runs out of steps may have up to 50 meV left. The size correction (after Kumagai and Oba) uses a static permittivity of 14 to 23 by axis. Of three sites it is on the one that is lowest at a charge of +1, by 0.01 and 0.31 eV in PBEsol. Its other charges were started only there, and on another site its levels may differ.", "VASP then ran HSE06 on six of the defect's structures and on the perfect cell, with the atoms held. Those are the states that were stable in r²SCAN or might become so, and the hybrid hasn't tested any other charge. The valence-band top is the perfect cell's highest level, moved by r²SCAN's step from its k-point to the true top, and the gap of 1.9 eV is HSE06's by our DFT code.", "The remaining notes are on the crystal's structure and ground state.", "The gap in r²SCAN+rVV10 is typically 20 to 30% too narrow, by our tests."], "caution": "Some of these results are doubtful; see the notes after them.", "structure": {"cell": {"a": 7.219, "b": 12.406, "c": 7.826, "beta": 108.19}, "sites": [["Sr", "2a", 0, 0, 0], ["Sr", "4g", 0, 0.3234, 0], ["Sr", "4h", 0, 0.1651, 0.5], ["P", "4i", 0.2891, 0, 0.7391], ["P", "4i", 0.4481, 0, 0.3393], ["P", "8j", 0.2245, 0.3527, 0.7352]], "relaxed_in": "r²SCAN+rVV10", "starting_structure": "a calculated one, made by putting other elements into a structure from the Materials Project or the Crystallography Open Database and relaxing it with the learned potential PET-OMat"}, "values": {"host_band_gap_eV": 1.87, "stable_charges": [1, -1], "further_charges_may_be_stable": true, "transition_levels": [{"charges": "+1/-1", "above_valence_band_eV": 1.82, "below_conduction_band_eV": 0.05}]}, "ground_state": {"method": "r²SCAN+rVV10", "program": "our DFT code", "energy_above_hull_meV_per_atom": 5, "magnetic_order": "none"}, "notes_on_the_results": {"notes": ["As the Fermi level rises through the gap, the defect's charge goes from +1 to −1. (+1/−1) lies 1.82 eV above the valence-band top and 0.05 eV below the conduction-band bottom. It takes more than one electron at once, but there the charge 0 lies 0.02 eV higher by a hydrogen-like estimate, so near that a negative U isn't shown.", "Counting from the valence-band top, the study from r²SCAN+rVV10's energies, in the same gap, has (+1/0) at 1.71 eV; (0/−1) at 1.85 eV. That study's energy at a charge of 0 isn't plain r²SCAN's, whose self-interaction tends to spread a carrier. The trapped electron's energy is taken from its orbital, as calculated in the same structure without that carrier. Not all of that study's levels are settled.", "At a charge of +1, one P atom nearby moves 2.1 Å, into the empty site (so that the vacancy is then on that atom's site), and then has 3 P at 2.20 to 2.36 Å. At a charge of −1, one P atom nearby moves 1.9 Å, into the empty site (so that the vacancy is then on that atom's site), and then has 2 P at 2.23 Å.", "At a charge of +1 and −1 the vacancy has moved from the site that is named to a neighbouring one, which may be of another kind. Only the nearest neighbours are listed, so longer bonds may be left out.", "A charge of 0 came out stable in r²SCAN, and here its energy is only an estimate, so the level that skips it may be false.", "The level (+1/−1) lies so near the conduction-band bottom that the charge −1 may not be stable."], "on_the_method": {"known_error": "This sort of defect wasn't checked systematically, but donors' levels deeper than 0.1 eV were 0.3 eV from measured ones on average, and anion vacancies' 0.5 eV."}}, "run_times": {"this_property": ["Our DFT code, r²SCAN single point, 2 runs (13 atoms): 5 s (30 k-points) and 23 s (120 k-points) on 4 vCPUs (AMD EPYC).", "Our DFT code, r²SCAN single point with band energies, 2 runs (13 atoms, 30 k-points): 6 s (bands at 46 k-points) and 10 s (bands at 78 k-points) on 16 vCPUs (AMD EPYC).", "Our DFT code, r²SCAN single point with band energies, 2 runs (13 atoms, 30 k-points): 13 s (bands at 10 k-points) and 14 s (bands at 30 k-points) on 4 vCPUs (AMD EPYC).", "Our DFT code, HSE06 single point with band energies (13 atoms, 48 k-points, bands at 6 k-points): 2.8 min on 16 vCPUs (AMD EPYC).", "Our DFT code, r²SCAN single point with band energies (13 atoms, 63 k-points, bands at 4 k-points): 12 s on 4 vCPUs (Intel Xeon).", "Our DFT code, r²SCAN DFPT Γ-point phonons, permittivity and Born charges with their ground state (13 atoms, 84 k-points, further k-points of its own for the field's response): 74 s on 16 vCPUs (AMD EPYC).", "pydefect, finite-size charge corrections, 31 runs: 2 to 3 s each on 4 vCPUs, summing to 63 s.", "Its runs, timed or not, include those on the perfect crystal, and the semilocal search for the defect's structures."]}}